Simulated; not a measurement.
{"formula": "BaCu2GaSe4", "space_group": "I-42m", "property": "Bader charges", "method": {"name": "r²SCAN, with Bader's analysis of the density", "program": "our DFT code", "known_error": "In our tests on over 100 crystals, our DFT code's and VASP's mean charges of an element differed by 0.01 e in the median, and by about 0.3 e at most, in perchlorates, where our DFT code's match a calculation with all the electrons."}, "notes": ["A Bader charge is not an oxidation state: in a salt it's usually smaller, and in an alloy it also counts how the atoms share the space.", "Our own script averages the atoms' charges, and gives any maximum of the density on a bond between two like atoms of a non-metal or metalloid to those atoms.", "Electrons between the atoms, as in an electride, count as an atom's unless the density has a maximum there."], "caution": "The crystal's structure or ground state is in some doubt; see the notes after the results.", "values": {"mean_charges_e": {"Ba": 1.45, "Cu": 0.49, "Ga": 1.07, "Se": -0.88}, "mean_basin_volumes_Å3": {"Ba": 25.6, "Cu": 17.0, "Ga": 13.9, "Se": 29.9}}, "structure": {"cell": {"a": 6.753, "c": 8.467}, "sites": [["Ba", "2a", 0, 0, 0], ["Cu", "4d", 0, 0.5, 0.25], ["Ga", "2b", 0, 0, 0.5], ["Se", "8i", 0.201, 0.201, 0.3274]], "relaxed_in": "r²SCAN", "starting_structure": "a calculated one from the Alexandria database"}, "ground_state": {"method": "r²SCAN", "program": "our DFT code", "energy_above_hull_meV_per_atom": 73, "magnetic_order": "ferromagnetic", "kind_of_order_is_decided_in_this_method": false}, "notes_on_the_results": {"notes": ["The remaining notes are on the crystal's structure and ground state.", "The magnetic order is undecided, since the lowest states are too close to rank with confidence. DFT often gives a metal weak moments that the real one lacks, so this one's may not be real."]}, "run_times": {"this_property": ["Our DFT code, r²SCAN single point with Bader charges (8 atoms, 8×8×8 k-mesh, spin-polarised): 3.1 min on 4 vCPUs (Intel Xeon)."]}}